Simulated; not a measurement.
{"material": "amorphous SiO₂/largely crystalline HfO₂ with an oxide layer of Gd", "family": "dipole layers between amorphous silica and largely crystalline hafnia", "design": {"dopant": "Gd", "codopant": null, "share": 50}, "added_cations_1e14_per_cm2": {"Gd": 7.26}, "method": "Learned potentials made this structure. NEP89 quenched the two films, and PET-MAD relaxed them, and then, with every mass set to 25 u, melted the middle of the stack at 5000 K, held it at 3200 K for 4.5 ps, cooled it to 1400 K in 9 ps and then to 100 K, and relaxed it. r²SCAN in VASP at 420 eV (PAW, Γ point, dipole correction) then relaxed it for up to 12 steps, towards 0.12 eV/Å. Atoms tagged 0 stayed where the potentials put them, and those tagged 2 moved as one body. A threshold shift is the vacuum step of a blank, which is the same stack with a layer of HfO₂, less this stack's. The learned potential is poor for open 4f shells, so it melted Y in place of Gd, and only the DFT relaxation tells the two apart. There Gd is trivalent, with its 4f electrons held in the core, so their levels are left out of the gap. Our DFT code has no PAW file of Eu, Gd or Yb with 4f in the core, so VASP calculated these cells. The undoped ones are our DFT code's.", "check_against_measurements": "This method missed its check: for six elements, differences between mean shifts were 0.32 V off, where 0.25 was allowed and predicting no change gives 0.44. That supports a large change's direction, and not its size. The other quantities are unchecked. Measured with Gd alone, in other stacks: about −0.35 V from a cap of unknown dose, though +0.11 V without the gate's silicon overlayer (Caraveo-Frescas et al., Applied Physics Letters, 2012).", "limits": "There is no silicon channel, gate metal or fixed charge, and the layer was put at the interface by hand. The potentials have no explicit long-range electrostatics. PET-MAD's energies favour large dipoles more than r²SCAN's do, so it probably exaggerates differences between layers. The slab's free faces can set its gap. The melt's height is fixed by an assumed volume for each oxide, which the added thickness mostly repeats.", "note": "This is one small glass. Its step scatters from glass to glass by 0.6 to 1.2 V, depending on the layer, so only the mean of many is a prediction. A state's shares are of its weight inside VASP's PAW spheres, and another division would give other shares.", "zero_of_the_shifts": "The blank only adds HfO₂ to HfO₂, which should shift nothing, yet its vacuum step lies 0.26 ± 0.05 V from that of the stack with no layer, for an unknown cause. So the zero of these shifts is unsure by about that much, and those from the blank were mostly more negative than the measured ones.", "threshold_shift_of_all_cells_V": {"mean": -0.396, "standard_error": 0.07, "cells": 127, "mean_from_the_stack_with_no_layer": -0.132}, "r2SCAN": {"vacuum_step_hafnia_less_silica_eV": -0.299, "slab_gap_eV": 4.123, "highest_filled_state_shares": {"O": 0.91, "Si": 0.0, "Hf": 0.06, "Gd": 0.02}, "lowest_empty_state_shares": {"O": 0.41, "Si": 0.39, "Hf": 0.03, "Gd": 0.17}, "threshold_shift_V": -0.666, "largest_force_left_eV_per_angstrom": 0.7, "dopants": {"Gd": {"effective_coordination_number": 5.26, "oxygen_bond_angstrom": 2.295, "share_of_its_oxygens_on_Si": 0.53, "share_of_its_oxygens_on_Hf": 0.59}}, "Si_O_Si_bridges": 40, "oxygens_on_one_Si": 16, "O_O_bonds": 0}, "HSE06_on_that_structure": {"slab_gap_eV": 5.036}, "structure_from_the_learned_potentials": {"cell_angstrom": [10.5, 10.5, 29.0], "elements": "O Si Si Si O O O Si O O O O O O O Si O O Si Si O O Si O O Si O O Si O Si O Si O Si O O O Si O O O O O Si Si O O O Si O O O O Si O O Si O O O O O Si O Si O Si Si Si O O O O Hf O O O Hf Hf O Hf O Hf Hf O O Hf O O O O Hf O O O O Hf Hf O O O Hf O O Hf O O O O Hf O Hf Hf O O Hf Hf Hf O O O O O O O O O Hf O O Hf Hf Hf Hf O O O O Hf O O O O Gd Gd Gd O Gd O O O O O O O O O O Gd Gd Gd O Gd", "tags": "00010101100101010011101101110001011110000001000010010101011110101100010112121211111222221212111212222222112122211212121121221211112122121122211111111111111111111111", "positions_angstrom": [[7.743, 0.365, 5.45], [9.655, 6.299, 8.069], [7.18, 1.645, 6.326], [8.466, 6.651, 11.033], [1.966, 5.513, 5.652], [2.756, 3.861, 9.646], [10.245, 7.582, 7.284], [2.662, 9.588, 10.2], [4.128, 10.129, 10.462], [6.762, 8.245, 5.256], [7.498, 1.3, 7.904], [10.033, 2.005, 10.596], [8.402, 5.485, 7.419], [3.265, 9.333, 13.274], [0.429, 5.288, 7.991], [4.368, 9.921, 14.318], [3.124, 0.401, 6.677], [3.268, 7.054, 7.415], [10.215, 2.483, 14.587], [3.281, 3.84, 11.188], [6.871, 6.239, 11.125], [9.973, 4.476, 5.699], [5.243, 6.264, 11.052], [4.701, 7.336, 12.189], [5.882, 6.712, 7.243], [5.053, 5.572, 16.768], [8.464, 8.25, 11.427], [7.176, 10.108, 10.047], [1.796, 0.036, 7.547], [5.55, 1.588, 6.126], [4.544, 6.226, 8.001], [1.566, 0.195, 10.782], [3.195, 3.532, 8.093], [9.129, 6.631, 9.551], [8.861, 1.877, 11.74], [3.537, 5.843, 17.378], [9.345, 5.867, 12.09], [1.057, 1.199, 8.441], [6.973, 10.341, 8.452], [4.412, 6.795, 5.117], [4.245, 4.676, 7.619], [9.366, 8.758, 5.265], [4.045, 2.17, 8.202], [3.883, 2.394, 11.664], [7.913, 9.271, 5.845], [8.308, 4.665, 6.021], [7.144, 5.593, 5.218], [2.264, 9.379, 8.592], [4.568, 4.837, 11.37], [2.872, 6.86, 5.837], [5.365, 10.351, 8.094], [4.755, 6.615, 9.55], [7.734, 9.245, 7.494], [2.437, 8.198, 11.045], [6.051, 6.814, 5.632], [10.372, 4.083, 14.939], [7.751, 3.126, 5.995], [8.611, 9.714, 10.836], [9.759, 10.061, 9.748], [2.264, 6.897, 13.388], [9.333, 2.508, 13.159], [1.903, 3.441, 7.081], [8.756, 0.23, 12.096], [0.908, 4.65, 6.558], [2.172, 4.136, 12.351], [3.127, 7.898, 12.504], [0.64, 10.018, 6.576], [0.274, 8.526, 6.084], [4.538, 0.976, 7.244], [0.37, 0.792, 9.878], [1.712, 7.989, 5.447], [5.62, 10.438, 13.359], [10.386, 6.739, 15.166], [2.212, 5.811, 22.062], [10.42, 2.297, 19.627], [10.186, 2.316, 21.856], [6.312, 9.163, 18.233], [2.213, 9.312, 22.065], [4.54, 2.128, 19.7], [10.261, 6.187, 19.64], [6.006, 2.111, 18.3], [9.398, 8.636, 16.033], [8.732, 9.558, 17.724], [3.679, 9.31, 23.462], [6.343, 0.567, 22.36], [7.458, 2.319, 22.063], [4.931, 5.817, 21.878], [6.343, 7.565, 22.361], [2.07, 9.348, 17.764], [4.974, 0.564, 23.835], [8.066, 9.283, 14.716], [7.789, 4.067, 23.879], [7.611, 7.531, 18.507], [8.547, 2.174, 18.884], [0.558, 4.134, 20.128], [7.456, 9.317, 22.066], [5.457, 2.411, 14.476], [3.679, 2.31, 23.462], [8.936, 2.316, 23.443], [10.228, 7.566, 23.81], [7.788, 0.568, 23.878], [10.184, 5.815, 21.855], [3.678, 5.811, 23.46], [4.93, 9.316, 21.879], [1.116, 7.587, 20.206], [2.385, 3.753, 17.682], [2.531, 7.56, 23.879], [6.282, 0.511, 20.162], [2.531, 4.061, 23.878], [4.974, 7.562, 23.836], [1.099, 0.561, 22.343], [0.896, 5.134, 17.465], [2.021, 9.374, 19.683], [1.099, 4.06, 22.341], [10.235, 7.282, 17.7], [2.53, 0.56, 23.883], [7.191, 3.899, 18.284], [8.936, 5.814, 23.443], [9.536, 5.396, 16.524], [3.421, 3.843, 19.464], [10.229, 4.062, 23.811], [7.98, 7.066, 16.389], [10.226, 0.565, 23.811], [4.974, 4.064, 23.837], [6.171, 7.508, 20.219], [4.932, 2.317, 21.88], [3.642, 0.222, 19.937], [4.891, 8.778, 15.297], [4.97, 2.109, 16.372], [3.6, 7.993, 19.611], [2.214, 2.309, 22.065], [5.119, 9.248, 19.836], [1.098, 7.562, 22.341], [8.935, 9.315, 23.443], [7.365, 0.47, 18.235], [7.458, 5.816, 22.064], [8.817, 7.456, 20.008], [8.071, 4.04, 16.508], [7.789, 7.565, 23.877], [6.343, 4.066, 22.361], [10.184, 9.315, 21.856], [1.204, 1.849, 14.439], [0.891, 0.583, 20.169], [6.591, 0.769, 16.39], [7.472, 0.972, 14.445], [6.525, 7.662, 14.621], [3.197, 2.625, 13.846], [3.63, 0.631, 15.181], [1.631, 0.619, 16.4], [3.505, 1.803, 17.834], [3.12, 3.371, 15.867], [0.906, 2.321, 17.865], [5.361, 6.036, 15.306], [9.382, 1.476, 15.519], [6.066, 6.081, 18.024], [7.338, 2.218, 11.45], [0.726, 9.266, 15.665], [8.677, 5.312, 18.602], [6.073, 4.05, 20.116], [4.514, 5.858, 19.732], [5.467, 0.96, 11.383], [0.564, 5.564, 13.312], [5.402, 4.003, 17.05], [1.697, 7.389, 16.626]]}, "structure_after_r2SCAN": {"cell_angstrom": [10.5, 10.5, 29.0], "elements": "O Si Si Si O O O Si O O O O O O O Si O O Si Si O O Si O O Si O O Si O Si O Si O Si O O O Si O O O O O Si Si O O O Si O O O O Si O O Si O O O O O Si O Si O Si Si Si O O O O Hf O O O Hf Hf O Hf O Hf Hf O O Hf O O O O Hf O O O O Hf Hf O O O Hf O O Hf O O O O Hf O Hf Hf O O Hf Hf Hf O O O O O O O O O Hf O O Hf Hf Hf Hf O O O O Hf O O O O Gd Gd Gd O Gd O O O O O O O O O O Gd Gd Gd O Gd", "tags": "00010101100101010011101101110001011110000001000010010101011110101100010112121211111222221212111212222222112122211212121121221211112122121122211111111111111111111111", "positions_angstrom": [[7.743, 0.365, 5.45], [9.655, 6.299, 8.069], [7.18, 1.645, 6.326], [8.487, 6.674, 11.014], [1.966, 5.513, 5.652], [2.745, 3.91, 9.608], [10.245, 7.582, 7.284], [2.693, 9.57, 10.202], [4.168, 10.087, 10.473], [6.762, 8.245, 5.256], [7.498, 1.3, 7.904], [10.093, 2.028, 10.57], [8.402, 5.485, 7.419], [3.302, 9.35, 13.19], [0.429, 5.288, 7.991], [4.415, 9.778, 14.302], [3.124, 0.401, 6.677], [3.268, 7.054, 7.415], [10.325, 2.429, 14.413], [3.387, 3.829, 11.092], [6.893, 6.305, 11.102], [9.973, 4.476, 5.699], [5.275, 6.27, 11.021], [4.704, 7.301, 12.168], [5.882, 6.712, 7.243], [5.212, 5.388, 16.481], [8.523, 8.268, 11.422], [7.19, 10.066, 10.03], [1.796, 0.036, 7.547], [5.55, 1.588, 6.126], [4.544, 6.226, 8.001], [1.605, 0.19, 10.781], [3.195, 3.532, 8.093], [9.128, 6.666, 9.528], [8.854, 1.937, 11.636], [3.698, 5.627, 17.095], [9.373, 5.873, 12.036], [1.057, 1.199, 8.441], [6.973, 10.341, 8.452], [4.412, 6.795, 5.117], [4.245, 4.676, 7.619], [9.366, 8.758, 5.265], [4.045, 2.17, 8.202], [3.958, 2.362, 11.481], [7.913, 9.271, 5.845], [8.308, 4.665, 6.021], [7.144, 5.593, 5.218], [2.264, 9.379, 8.592], [4.682, 4.802, 11.285], [2.872, 6.86, 5.837], [5.365, 10.351, 8.094], [4.746, 6.638, 9.539], [7.734, 9.245, 7.494], [2.43, 8.168, 11.04], [6.051, 6.814, 5.632], [10.568, 4.0, 14.793], [7.751, 3.126, 5.995], [8.632, 9.72, 10.806], [9.791, 10.072, 9.738], [2.333, 6.92, 13.461], [9.308, 2.525, 13.08], [1.903, 3.441, 7.081], [8.73, 0.28, 12.034], [0.908, 4.65, 6.558], [2.298, 4.139, 12.254], [3.154, 7.889, 12.49], [0.64, 10.018, 6.576], [0.274, 8.526, 6.084], [4.538, 0.976, 7.244], [0.41, 0.794, 9.884], [1.712, 7.989, 5.447], [5.791, 10.038, 13.387], [10.481, 6.623, 14.948], [2.444, 5.669, 21.757], [10.6, 2.159, 19.382], [10.417, 2.174, 21.55], [6.672, 9.012, 18.011], [2.445, 9.17, 21.76], [4.746, 2.021, 19.442], [10.51, 6.073, 19.316], [6.192, 1.986, 18.042], [9.566, 8.516, 15.889], [9.135, 9.754, 17.409], [3.911, 9.168, 23.157], [6.575, 0.426, 22.055], [7.69, 2.177, 21.758], [5.163, 5.675, 21.573], [6.575, 7.424, 22.055], [2.151, 9.221, 17.464], [5.206, 0.422, 23.53], [8.231, 9.163, 14.557], [8.021, 3.926, 23.574], [7.739, 7.248, 18.334], [8.724, 2.108, 18.652], [0.782, 3.979, 19.836], [7.688, 9.175, 21.76], [5.532, 2.11, 14.148], [3.911, 2.168, 23.157], [9.168, 2.174, 23.138], [10.46, 7.424, 23.504], [8.019, 0.427, 23.573], [10.416, 5.673, 21.55], [3.91, 5.669, 23.155], [5.162, 9.174, 21.574], [1.37, 7.441, 19.912], [2.529, 3.662, 17.495], [2.763, 7.418, 23.573], [6.512, 0.377, 19.887], [2.763, 3.919, 23.573], [5.206, 7.42, 23.53], [1.331, 0.419, 22.038], [1.012, 5.041, 17.324], [2.24, 9.248, 19.374], [1.331, 3.919, 22.035], [10.419, 7.206, 17.415], [2.762, 0.418, 23.578], [7.372, 3.755, 18.022], [9.168, 5.673, 23.137], [9.686, 5.313, 16.324], [3.595, 3.716, 19.248], [10.461, 3.92, 23.506], [8.115, 6.994, 16.217], [10.458, 0.424, 23.506], [5.206, 3.922, 23.531], [6.363, 7.352, 19.941], [5.164, 2.176, 21.574], [3.882, 0.08, 19.619], [4.757, 8.558, 15.287], [5.096, 1.963, 16.147], [3.832, 7.917, 19.225], [2.445, 2.168, 21.759], [5.356, 9.132, 19.539], [1.33, 7.42, 22.035], [9.166, 9.173, 23.138], [7.597, 0.373, 18.003], [7.69, 5.674, 21.758], [9.072, 7.348, 19.718], [8.276, 3.914, 16.268], [8.021, 7.423, 23.572], [6.575, 3.924, 22.056], [10.416, 9.174, 21.55], [1.264, 1.739, 14.135], [1.124, 0.457, 19.875], [6.682, 0.6, 16.198], [7.675, 0.801, 14.318], [6.545, 7.687, 14.405], [3.238, 2.547, 13.678], [3.714, 0.534, 15.094], [1.603, 0.494, 16.157], [3.682, 1.759, 17.629], [3.245, 3.28, 15.679], [1.057, 2.231, 17.62], [5.577, 5.887, 15.038], [9.592, 1.397, 15.404], [6.204, 5.886, 17.758], [7.36, 2.248, 11.233], [0.863, 9.105, 15.308], [8.816, 5.23, 18.362], [6.265, 3.904, 19.832], [4.625, 5.745, 19.453], [5.531, 0.888, 11.521], [0.668, 5.472, 13.172], [5.632, 3.827, 16.697], [1.956, 7.289, 16.205]]}, "run_times": ["melt and quench of 2 cells with the learned potential PET-MAD, 64 runs (164 atoms): 2,354 to 4,982 s each on 4 vCPUs (AMD EPYC, Intel Xeon).", "r²SCAN relaxation in VASP, 128 runs (164 atoms): 1,077 to 14,718 s each on 16 vCPUs (AMD EPYC, Intel Xeon).", "HSE06 single point in VASP, 4 runs (164 atoms): 1,086 to 1,858 s each on 16 vCPUs (AMD EPYC)."]}